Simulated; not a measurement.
{"formula": "Li2ZrO3", "space_group": "C2/c", "property": "relaxed structure and ground state", "method": {"name": "r²SCAN+rVV10", "program": "dft", "in_general": "The crystal is relaxed with density functional theory in a plane-wave PAW code, using r²SCAN+rVV10, with spin. That is r²SCAN, a meta-GGA functional, with the nonlocal rVV10 term for dispersion forces. DFT starts from a learned potential's guess (PET-MAD or PET-OMat) where that lies near the starting structure, and from the starting structure too where the guess goes far. A few collinear magnetic orders are tried wherever a moment survives, and the relaxation keeps the starting symmetry unless such an order lowers it. All this is at 0 K, for perfectly ordered crystals, without zero-point energy, spin–orbit coupling or a Hubbard U."}, "structure": {"cell": {"a": 5.323, "b": 9.024, "c": 5.366, "beta": 111.51}, "sites": [["Li", "4e", 0, 0.2423, 0.25], ["Li", "4e", 0, 0.9249, 0.25], ["Zr", "4e", 0, 0.5917, 0.25], ["O", "4c", 0.25, 0.25, 0], ["O", "8f", 0.2325, 0.424, 0.5102]], "relaxed_in": "r²SCAN+rVV10", "starting_structure": "a calculated one from the Materials Project", "before_relaxation": {"space_group": "C2/c", "cell": {"a": 5.349, "b": 9.029, "c": 5.385, "beta": 111.78}, "sites": [["Li", "4e", 0, 0.2403, 0.25], ["Li", "4e", 0, 0.9242, 0.25], ["Zr", "4e", 0, 0.5913, 0.25], ["O", "4c", 0.25, 0.25, 0], ["O", "8f", 0.2321, 0.4241, 0.5117]]}}, "values": {"volume_Å3_per_atom": 9.99, "density_g_per_cm3": 4.24, "formation_energy_eV_per_atom": -2.995, "cohesive_energy_eV_per_atom": 5.96, "band_gap_eV": 4.44, "least_direct_gap_eV": 4.47, "magnetic_order": "none"}, "notes_on_the_results": {"notes": ["Relaxed Li₂ZrO₃: space group C2/c, 12 atoms in the primitive cell, 9.99 Å³ per atom, 4.24 g/cm³", "Neighbours: Li1 has 6 O (2 at 2.14 and 4 at 2.21 Å) [LiO₆ octahedron, angles 84 to 94°]. Li2 has 6 O (2 at 2.05, 2 at 2.18 and 2 at 2.33 Å) [LiO₆ octahedron, uneven bonds, angles 87 to 97°]. Zr has 6 O (2 at 2.07, 2 at 2.09 and 2 at 2.12 Å) [ZrO₆ octahedron, angles 83 to 93°]. O1 has 2 Zr at 2.07 Å and 4 Li (2 at 2.18 and 2 at 2.21 Å). O2 has 4 Li at 2.05 to 2.33 Å and 2 Zr at 2.09 and 2.12 Å. The shortest Li–Li distance is 2.86 Å, Li–Zr 2.99 Å and Zr–Zr 3.15 Å.", "Formation energy: −2.995 eV per atom, from bcc Li (space group Im-3m), ω-Zr (space group P6/mmm, lower in r²SCAN+rVV10 than its usual form) and O₂ molecules.", "Cohesive energy: 5.96 eV per atom, from free atoms. The elements' own are Li 1.62, Zr 5.98, O 2.85. The calculated values leave out spin–orbit coupling, which lowers the cohesive energy of this crystal by 0.02 eV per atom, to 5.94. That estimate has only the changes in the elements' own cohesive energies.", "Magnetism: no moments survive from a start with parallel spins.", "Band gap (r²SCAN+rVV10): 4.44 eV, indirect, from Γ to the zone-boundary point k = (0, 1, 0). The least direct gap is 4.47 eV, at the zone-boundary point k = (0, 1, 0). Here k is in the reciprocal axes of the conventional cell."]}, "run_times": {"this_calculation": ["r²SCAN+rVV10 single point (12 atoms, 84 k-points, spin-polarised): 6 s on 4 vCPUs (AMD EPYC).", "r²SCAN+rVV10 single point (12 atoms, 288 k-points): 8 s on 16 vCPUs (Intel Xeon).", "r²SCAN+rVV10 relaxation (12 atoms, 84 k-points, 7 steps): 10 s on 16 vCPUs (Intel Xeon).", "r²SCAN+rVV10 single point with band energies (12 atoms, 84 k-points, bands at 150 k-points): 11 s on 16 vCPUs (Intel Xeon).", "r²SCAN+rVV10 single point with band energies (12 atoms, 84 k-points, bands at 10 k-points): 4 s on 4 vCPUs (AMD EPYC).", "Together these used 8.4 vCPU-minutes."]}}